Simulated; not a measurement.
{"formula": "FeCoIr6", "space_group": "P4/mmm", "property": "magnetic ground state among collinear orders", "method": {"name": "r²SCAN", "program": "dft", "known_error": "On metals of V to Ni other than oxides and halides in our tests, it told rightly whether a magnet has a net moment or is an antiferromagnet in 82 of 96, made strong magnets' net moments 14% too large on average, and gave moments to 13 of 22 that have no magnetic order. Its competing phases and elements may have used any of our builds. Put on one zero, their energies agreed within 0.13 meV per atom in nine of ten, but about one magnetic run in fifty ended in another state."}, "notes": ["The moments are spins alone, and a site's is that within a sphere whose radius is about 0.4 of its atom's shortest bond.", "The values with spin–orbit coupling rest on a further run, with no atom moved and the spins started along c. All the others leave it out.", "r²SCAN puts the magnetic metals Cr, Fe and Co too low in energy beside many of their compounds, so one that has been made can seem unstable, most of all where that element is among its competing phases.", "Plain r²SCAN's moments in the antiferromagnetic metals that we tested were about right where the measured ones are large, but 1 to 2 μB too high where those are about 2 μB or less. Plain r²SCAN also gives moments, small or large, to many metals that have no magnetic order."], "caution": "Some of these results are doubtful; see the notes after them.", "structure": {"cell": {"a": 3.805, "c": 7.556}, "sites": [["Fe", "1a", 0, 0, 0], ["Co", "1b", 0, 0, 0.5], ["Ir", "1c", 0.5, 0.5, 0], ["Ir", "1d", 0.5, 0.5, 0.5], ["Ir", "4i", 0, 0.5, 0.2512]], "relaxed_in": "r²SCAN", "starting_structure": "a calculated one from the Alexandria database"}, "values": {"magnetic_order": "antiferromagnetic", "kind_of_order_is_decided_in_this_method": true, "net_moment_μB_per_formula_unit": 0.0, "site_moments_μB": {"Fe": [3.24, -3.24], "Co": [2.11, -2.11]}, "with_spin_orbit": {"sizes_of_spin_moments_μB": {"Fe": 3.21, "Co": 2.07}}, "without_it_on_the_same_k_points": {"sizes_of_spin_moments_μB": {"Fe": 3.23, "Co": 2.11}}, "list_of_orders": [{"order": "the ground state's order (spins opposed in all of the Fe–Fe pairs at 3.80 Å and none of the Co–Fe pairs at 3.80 Å)", "energy_meV_per_magnetic_atom": -94}, {"order": "spins opposed in half of the Fe–Fe pairs at 3.80 Å and half of the Co–Fe pairs at 3.80 Å", "energy_meV_per_magnetic_atom": -68}, {"order": "spins opposed in half of the Fe–Fe pairs at 3.80 Å and all of the Co–Fe pairs at 3.80 Å", "energy_meV_per_magnetic_atom": -67}, {"order": "Co opposed to Fe (spins opposed in none of the Fe–Fe pairs at 3.80 Å and all of the Co–Fe pairs at 3.80 Å)", "energy_meV_per_magnetic_atom": -62}, {"order": "parallel spins", "energy_meV_per_magnetic_atom": 0}]}, "ground_state": {"method": "r²SCAN", "program": "dft", "energy_above_hull_meV_per_atom": 43}, "notes_on_the_results": {"notes": ["By their coarse meshes of k-points, the list's energies can be several meV off.", "Spins are parallel out to 3.78 Å, and opposed in all of the Co–Co pairs at 3.80 Å and in all of the Fe–Fe pairs at 3.80 Å. The spins form alternating (110) layers, 2.7 Å apart.", "This is the lowest state found from 12 collinear starts. The list's distances and energies, per Fe or Co atom, are from rougher runs with fewer k-points, on the structure relaxed from parallel spins. With the two compared states relaxed and with the full k-points, this state lies 95 meV per Fe or Co atom below parallel spins. The list leaves out further states, from −45 up."]}}